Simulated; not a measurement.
{"formula": "AlCm3S6", "space_group": "Cmc2_1", "property": "electric field gradients and quadrupole couplings", "method": {"name": "r²SCAN", "program": "dft", "known_error": "In our tests on 74 crystals, none a known magnet or with a U, 83 quadrupole couplings lay typically 10% from the measured ones, but small ones can be far off, and in four salts with nearly degenerate d orbitals Fe's Mössbauer splittings were mostly 1.6 to 3 times too large."}, "notes": ["The gradients are for atoms at rest. Vzz is the tensor's principal value of largest size. A coupling is the size of eQVzz/h, for the isotope's tabulated quadrupole moment Q (Stone, IAEA, INDC(NDS)-0833, 2021). A site's number counts its element's sites in the structure's order.", "Spin–orbit coupling is left out, which can move the gradients at and beside Cm. In our tests it moved some heavy elements' by next to nothing, and Bi's in Bi₂Se₃ by over half.", "The gradients are those of the magnetic state, whose order, uneven filling of the orbitals or slight distortion can give a site a gradient or an asymmetry that the structure's symmetry forbids. Where it makes a site's atoms differ, the largest is given. An NQR line leaves out the hyperfine field of that order, which would split it.", "The remaining notes are on the crystal's structure and ground state.", "Nearly all the compounds of Cm from which the hull is built are copies of like elements' compounds, so a missing competing phase is likelier than usual.", "The gap in r²SCAN is typically 20 to 30% too narrow, by our tests.", "r²SCAN can choose the wrong magnetic order, or give one to a crystal that really has none."], "caution": "Some of these results are doubtful; see the notes after them.", "values": {"sites": {"Al": {"Vzz_1e21_V_per_m2": -0.79, "asymmetry": 0.81, "Vzz_axis": "along c (towards a neighbouring S)", "isotope": "27Al", "quadrupole_coupling_size_MHz": 2.81, "highest_NQR_line_MHz": 0.767}, "Cm1": {"Vzz_1e21_V_per_m2": null}, "Cm2": {"Vzz_1e21_V_per_m2": null}, "S1": {"Vzz_1e21_V_per_m2": 2.4, "asymmetry": 0.34, "isotope": "33S", "quadrupole_coupling_size_MHz": 4.03, "highest_NQR_line_MHz": 2.05}, "S2": {"Vzz_1e21_V_per_m2": 6.75, "asymmetry": 0.19, "isotope": "33S", "quadrupole_coupling_size_MHz": 11.3, "highest_NQR_line_MHz": 5.7}, "S3": {"Vzz_1e21_V_per_m2": 3.85, "asymmetry": 0.7, "isotope": "33S", "quadrupole_coupling_size_MHz": 6.46, "highest_NQR_line_MHz": 3.48}, "S4": {"Vzz_1e21_V_per_m2": -1.24, "asymmetry": 0.96, "isotope": "33S", "quadrupole_coupling_size_MHz": 2.08, "highest_NQR_line_MHz": 1.19}}}, "structure": {"cell": {"a": 10.878, "b": 13.503, "c": 6.552}, "sites": [["Al", "4a", 0, 0.199, 0], ["Cm", "4a", 0, 0.399, 0.3769], ["Cm", "8b", 0.1845, 0.1008, 0.4581], ["S", "4a", 0, 0.0427, 0.1331], ["S", "4a", 0, 0.217, 0.6586], ["S", "8b", 0.1623, 0.2642, 0.1661], ["S", "8b", 0.1619, 0.4735, 0.6678]], "relaxed_in": "r²SCAN", "starting_structure": "a guess, made by putting other elements into another crystal's structure, with its cell estimated from like compounds, by learned potentials and a fit to DFT's volumes"}, "ground_state": {"method": "r²SCAN", "program": "dft", "energy_above_hull_meV_per_atom": 0, "magnetic_order": "antiferromagnetic"}, "notes_on_the_results": {"notes": ["In 10²¹ V/m², Vzz comes out as +14.3 (asymmetry 0.53) at Cm1 and −22.5 (asymmetry 0.49) at Cm2. That isn't given as a value, since the f shell may be partly filled, and this calculation can't be relied on for which of its orbitals are filled.", "By Löwdin's projections, Al's p orbital along the axis of Vzz holds 0.57 electrons, and the two across it 0.53 each on average. These counts move charge from anions to cations, so they compare only between sites with like neighbours, and to about 0.03 electron. In our tests an imbalance of under 0.2 electron followed the gradient poorly.", "Where the asymmetry is near 1, Vzz's sign and axis say little."]}, "run_times": {"this_property": ["r²SCAN single point with electric field gradients (40 atoms, 48 k-points, spin-polarised): 2.2 min on 16 vCPUs (Intel Xeon).", "r²SCAN single point (40 atoms, 48 k-points, spin-polarised): 81 s on 16 vCPUs (AMD EPYC).", "Together these used 57 vCPU-minutes."]}}